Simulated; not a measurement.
{"formula": "HfZrMnFe", "space_group": "F-43m", "property": "Bader charges", "method": {"name": "r²SCAN, with Bader's analysis of the density", "program": "our DFT code", "known_error": "In our tests on over 100 crystals, our DFT code's and VASP's mean charges of an element differed by 0.01 e in the median, and by about 0.3 e at most, in perchlorates, where our DFT code's match a calculation with all the electrons."}, "notes": ["A Bader charge is not an oxidation state: in a salt it's usually smaller, and in an alloy it also counts how the atoms share the space.", "Our own script averages the atoms' charges, and gives any maximum of the density on a bond between two like atoms of a non-metal or metalloid to those atoms.", "Electrons between the atoms, as in an electride, count as an atom's unless the density has a maximum there.", "The values leave out spin–orbit coupling.", "The remaining notes are on the crystal's structure and ground state.", "r²SCAN puts the magnetic metals Cr, Fe and Co too low in energy beside many of their compounds, so one that has been made can seem unstable, most of all where that element is among its competing phases.", "r²SCAN can give a metal moments that are too large, or that the real one lacks, and can choose the wrong order."], "structure": {"cell": {"a": 6.545}, "sites": [["Hf", "4a", 0, 0, 0], ["Zr", "4b", 0.5, 0.5, 0.5], ["Mn", "4c", 0.25, 0.25, 0.25], ["Fe", "4d", 0.75, 0.75, 0.75]], "relaxed_in": "r²SCAN", "starting_structure": "a calculated one from the Alexandria database"}, "values": {"mean_charges_e": {"Hf": 0.99, "Zr": 1.15, "Mn": -0.9, "Fe": -1.24}, "mean_basin_volumes_Å3": {"Hf": 16.5, "Zr": 15.5, "Mn": 18.8, "Fe": 19.3}}, "ground_state": {"method": "r²SCAN", "program": "our DFT code", "energy_above_hull_meV_per_atom": 140, "magnetic_order": "ferrimagnetic"}, "run_times": {"this_property": ["Our DFT code, r²SCAN single point with Bader charges (4 atoms, 15×15×15 k-mesh, spin-polarised): 95 s on 4 vCPUs (Intel Xeon)."]}}